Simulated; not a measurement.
{"formula": "Co3Pa(BO3)4", "space_group": "C2", "property": "electric field gradients and quadrupole couplings", "method": {"name": "r²SCAN+U (U = 2.3 eV on Co)", "program": "dft", "known_error": "In our tests on 74 crystals, none a known magnet or with a U, 83 quadrupole couplings lay typically 10% from the measured ones, but small ones can be far off, and in four salts with nearly degenerate d orbitals Fe's Mössbauer splittings were mostly 1.6 to 3 times too large."}, "notes": ["The gradients are for atoms at rest. Vzz is the tensor's principal value of largest size. A coupling is the size of eQVzz/h, for the isotope's tabulated quadrupole moment Q (Stone, IAEA, INDC(NDS)-0833, 2021). A site's number counts its element's sites in the structure's order.", "Spin–orbit coupling is left out, which can move the gradients at and beside Pa. In our tests it moved some heavy elements' by next to nothing, and Bi's in Bi₂Se₃ by over half.", "The gradients are those of the magnetic state, whose order, uneven filling of the orbitals or slight distortion can give a site a gradient or an asymmetry that the structure's symmetry forbids. Where it makes a site's atoms differ, the largest is given. An NQR line leaves out the hyperfine field of that order, which would split it.", "The remaining notes are on the crystal's structure and ground state.", "Few compounds of Pa have been made, so a missing competing phase is likelier than usual.", "In our tests on oxides, the gap in r²SCAN with a U missed measured ones by 0.5 eV on average, and was about as often too wide as too narrow.", "r²SCAN+U can choose the wrong magnetic order, or give one to a crystal that really has none.", "With a U, an order of the d orbitals can distort a crystal far more than it really does."], "caution": "Some of these results are doubtful; see the notes after them.", "values": {"sites": {"Co1": {"Vzz_1e21_V_per_m2": 14.2, "asymmetry": 0.03, "isotope": "59Co", "quadrupole_coupling_size_MHz": 144, "highest_NQR_line_MHz": 31.0}, "Co2": {"Vzz_1e21_V_per_m2": -8.76, "asymmetry": 0.99, "isotope": "59Co", "quadrupole_coupling_size_MHz": 88.9, "highest_NQR_line_MHz": 17.1}, "Pa": {"Vzz_1e21_V_per_m2": null}, "B1": {"Vzz_1e21_V_per_m2": 2.75, "asymmetry": 0.18, "Vzz_axis": "at 90° to its shortest bond (to O)", "isotope": "11B", "quadrupole_coupling_size_MHz": 2.7, "highest_NQR_line_MHz": 1.36}, "B2": {"Vzz_1e21_V_per_m2": 2.74, "asymmetry": 0.35, "Vzz_axis": "at 90° to its shortest bond (to O)", "isotope": "11B", "quadrupole_coupling_size_MHz": 2.69, "highest_NQR_line_MHz": 1.37}, "B3": {"Vzz_1e21_V_per_m2": 2.73, "asymmetry": 0.06, "Vzz_axis": "at 89° to its shortest bond (to O)", "isotope": "11B", "quadrupole_coupling_size_MHz": 2.68, "highest_NQR_line_MHz": 1.34}, "O1": {"Vzz_1e21_V_per_m2": -6.76, "asymmetry": 0.26, "isotope": "17O", "quadrupole_coupling_size_MHz": 4.19, "highest_NQR_line_MHz": 1.24}, "O2": {"Vzz_1e21_V_per_m2": -5.05, "asymmetry": 0.18, "isotope": "17O", "quadrupole_coupling_size_MHz": 3.13, "highest_NQR_line_MHz": 0.932}, "O3": {"Vzz_1e21_V_per_m2": -6.98, "asymmetry": 0.69, "isotope": "17O", "quadrupole_coupling_size_MHz": 4.32, "highest_NQR_line_MHz": 1.2}, "O4": {"Vzz_1e21_V_per_m2": -5.47, "asymmetry": 0.64, "isotope": "17O", "quadrupole_coupling_size_MHz": 3.39, "highest_NQR_line_MHz": 0.951}, "O5": {"Vzz_1e21_V_per_m2": -6.41, "asymmetry": 0.67, "isotope": "17O", "quadrupole_coupling_size_MHz": 3.97, "highest_NQR_line_MHz": 1.11}, "O6": {"Vzz_1e21_V_per_m2": 2.79, "asymmetry": 0.83, "isotope": "17O", "quadrupole_coupling_size_MHz": 1.73, "highest_NQR_line_MHz": 0.469}, "O7": {"Vzz_1e21_V_per_m2": -6.21, "asymmetry": 0.45, "isotope": "17O", "quadrupole_coupling_size_MHz": 3.84, "highest_NQR_line_MHz": 1.11}}}, "structure": {"cell": {"a": 7.899, "b": 9.293, "c": 6.025, "beta": 114.28}, "sites": [["Co", "2a", 0, 0, 0], ["Co", "4c", 0.2144, 0.3328, 0.5309], ["Pa", "2a", 0, 0.5973, 0], ["B", "2b", 0, 0.0534, 0.5], ["B", "2b", 0, 0.6042, 0.5], ["B", "4c", 0.2249, 0.2868, 0.0524], ["O", "2b", 0, 0.1985, 0.5], ["O", "2b", 0, 0.4619, 0.5], ["O", "4c", 0.06, 0.9795, 0.3448], ["O", "4c", 0.0847, 0.6752, 0.3718], ["O", "4c", 0.1658, 0.3893, 0.1685], ["O", "4c", 0.1755, 0.8256, 0.0783], ["O", "4c", 0.216, 0.1386, 0.0657]], "relaxed_in": "r²SCAN+U (U = 2.3 eV on Co)", "starting_structure": "a calculated one from the Alexandria database"}, "ground_state": {"method": "r²SCAN+U", "program": "dft", "energy_above_hull_meV_per_atom": 117, "magnetic_order": "antiferromagnetic", "kind_of_order_is_decided_in_this_method": false}, "notes_on_the_results": {"notes": ["In 10²¹ V/m², Vzz comes out as +31.1 (asymmetry 0.24) at Pa. That isn't given as a value, since the f shell may be partly filled, and this calculation can't be relied on for which of its orbitals are filled.", "By Löwdin's projections, B1's p orbital along the axis of Vzz holds 0.53 electrons, and the two across it 0.63 each on average; B2's p orbital along the axis of Vzz holds 0.52 electrons, and the two across it 0.64 each on average; B3's p orbital along the axis of Vzz holds 0.51 electrons, and the two across it 0.64 each on average. These counts move charge from anions to cations, so they compare only between sites with like neighbours, and to about 0.03 electron. In our tests an imbalance of under 0.2 electron followed the gradient poorly.", "Where the asymmetry is near 1, Vzz's sign and axis say little.", "The remaining notes are on the crystal's structure and ground state.", "The crystal's relaxation began in space group R32 with 20 atoms in the primitive cell, and didn't keep that symmetry.", "The electrons with a U may settle in several states, and this is the lowest that a search found in this cell."]}, "run_times": {"this_property": ["r²SCAN+U single point with electric field gradients (40 atoms, 96 k-points, spin-polarised): 73 s on 16 vCPUs (AMD EPYC).", "r²SCAN+U single point (40 atoms, 96 k-points, spin-polarised): 3.8 min on 16 vCPUs (Intel Xeon).", "Together these used 80 vCPU-minutes."]}}